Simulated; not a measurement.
{"material": "amorphous Ta₅₈Nb₂₈Hf₁₄ oxide", "nominal_atomic_percent": {"Hf": 4.08, "Nb": 8.16, "O": 70.85, "Ta": 16.91}, "how_its_cells_were_made": "The learned potential PET-MAD-S 1.6 cooled 6 melts of about 98 atoms (starting temperature 4300 to 4500 K) at 94 to 99 K/ps, with its pressure corrected to DFT's, to 45% of their starting temperature, and then to 300 K in a few ps. VASP, in r²SCAN+rVV10 without spin, then relaxed each glass's atoms and volume at 0 K. Springs kept the hot anions from pairing. So fast a quench leaves more disorder than a real glass has, and the composition may really crystallise or unmix.", "cell": "Number 2 of 6. One cell's values scatter about the glass's.", "atoms_in_the_cell": {"Hf": 4, "Nb": 8, "O": 73, "Ta": 18}, "structure": {"method": "A learned potential's quench, last relaxed in r²SCAN+rVV10 by our DFT code.", "cubic_cell_side_angstrom": 11.401, "positions_angstrom": {"Hf": [[3.82, 0.5, 1.61], [7.41, 1.85, 8.96], [0.01, 3.94, 0.13], [3.84, 4.22, 4.86]], "Nb": [[9.61, 0.74, 10.96], [7.36, 2.93, 5.84], [10.17, 1.76, 7.02], [10.14, 2.32, 3.3], [6.17, 7.42, 11.36], [4.97, 3.89, 7.84], [4.03, 7.08, 7.13], [6.88, 0.57, 3.05]], "O": [[6.07, 0.1, 8.86], [9.59, 1.6, 8.84], [3.54, 4.18, 9.38], [4.33, 6.3, 5.42], [4.78, 5.94, 10.93], [8.05, 1.47, 6.98], [0.32, 2.18, 4.46], [3.48, 10.66, 6.15], [0.16, 3.3, 2.2], [2.2, 7.08, 6.61], [4.87, 1.18, 7.05], [7.22, 8.97, 0.51], [7.93, 3.6, 10.02], [1.26, 3.0, 10.22], [7.43, 10.17, 3.35], [8.0, 7.64, 6.21], [5.5, 3.66, 5.88], [8.59, 7.16, 1.94], [9.84, 9.68, 8.12], [5.44, 2.59, 9.34], [10.6, 4.42, 9.73], [3.81, 10.55, 8.93], [1.67, 5.42, 0.22], [3.22, 7.35, 9.03], [7.62, 6.48, 10.69], [2.8, 7.59, 0.05], [10.12, 8.59, 11.15], [3.22, 4.04, 6.89], [7.8, 0.92, 10.65], [10.3, 2.25, 0.31], [0.74, 9.86, 4.84], [5.04, 5.05, 3.41], [5.48, 7.27, 1.72], [3.65, 10.14, 0.54], [2.63, 2.05, 1.81], [2.12, 4.5, 3.8], [3.8, 1.13, 11.08], [5.21, 8.5, 10.21], [10.88, 11.01, 10.16], [8.13, 4.61, 5.65], [2.24, 11.01, 2.91], [6.92, 3.5, 7.69], [6.55, 10.32, 6.04], [4.77, 11.18, 3.52], [10.96, 5.4, 6.78], [2.99, 6.73, 2.75], [0.09, 6.27, 2.27], [6.44, 7.77, 4.17], [9.23, 10.86, 0.9], [6.61, 1.74, 4.49], [8.56, 1.34, 2.74], [9.62, 6.24, 4.34], [9.38, 2.36, 5.22], [1.18, 8.84, 1.88], [9.76, 5.14, 0.54], [11.1, 7.24, 9.22], [3.87, 8.6, 4.12], [2.78, 1.82, 8.43], [8.72, 5.76, 8.15], [11.04, 0.48, 2.71], [10.99, 0.21, 6.64], [0.8, 8.96, 7.72], [1.54, 5.39, 8.67], [5.22, 5.72, 7.96], [4.87, 8.66, 7.16], [9.31, 9.74, 5.29], [0.26, 2.85, 7.4], [1.51, 9.42, 10.13], [3.3, 2.32, 4.43], [5.82, 1.0, 1.61], [10.14, 9.2, 2.74], [10.59, 7.68, 6.36], [9.19, 3.94, 2.97]], "Ta": [[3.08, 5.85, 10.25], [1.69, 7.06, 1.57], [8.99, 8.99, 1.16], [4.88, 6.9, 3.47], [10.82, 9.62, 6.46], [11.12, 9.2, 9.51], [0.3, 10.19, 3.03], [9.18, 6.12, 6.28], [8.89, 5.13, 9.96], [1.78, 2.74, 3.36], [1.72, 3.43, 8.51], [3.36, 10.31, 4.34], [4.23, 1.08, 9.34], [0.57, 6.79, 7.58], [9.69, 5.78, 2.52], [7.53, 9.08, 5.04], [3.37, 9.21, 10.39], [5.13, 10.78, 7.25]]}}, "density": {"method": "The volume that VASP's r²SCAN+rVV10 gave after the learned potential's quench.", "known_error": "It was 4% from the measured density (root mean square) in 45 oxide glasses and dense films.", "g_per_cm3": 6.59}, "thermal_conductivity": {"method": "Calculated by the harmonic theory of Allen and Feldman, in r²SCAN+rVV10 without spin, by our plane-wave PAW DFT code. That relaxed the cell's atoms again at its volume, to 0.003 eV/Å, and found its force constants by perturbation theory, at 500 eV and Γ. They were interpolated to 4×4×4 wavevectors, with the long-ranged forces of the Born charges. A mode's diffusivity sums its couplings to the others by the heat flux, and we gave that sum's delta function a Gaussian's standard deviation of 1.1 meV, which is four spacings of the lower half of the modes. The modes have Bose–Einstein statistics, and the structure is frozen at every temperature. Anharmonicity, the long free paths of sound waves, any electrons' heat and a film's interfaces are left out.", "known_error": "It usually reads low, and it failed its check on films. For about 55 bulk oxide glasses at room temperature, it gave a median 0.8 of the measured value, and 0.65 to 1.1 for eight in ten. About a quarter of those were measured as diffusivities, which we multiplied by our own heat capacities. For 19 oxide and nitride films the median was 0.8 too, but that range was 0.5 to 1.6, and it predicted the changes between one laboratory's films no better than assuming none. In–Zn and In–Ga–Zn oxides read 0.45 to 0.75, and no oxide of Hf or Zr could be checked. Other temperatures are nearly unchecked, and the cold values can be much lower still, as Si₃N₄'s was at 100 K.", "at_300_k_w_per_m_k": 0.656, "along_x_y_and_z_at_300_k_w_per_m_k": [0.668, 0.631, 0.667], "by_temperature_w_per_m_k": {"100 K": 0.349, "150 K": 0.467, "200 K": 0.55, "250 K": 0.611, "300 K": 0.656, "400 K": 0.715, "500 K": 0.75, "600 K": 0.772}}, "dielectric_response": {"method": "Perturbation theory in r²SCAN+rVV10 by our DFT code, on a shifted 2×2×2 mesh, with the ions' part from the harmonic modes at Γ. One soft mode can dominate that part in a cell.", "known_error": "These weren't themselves checked against measurements. In 356 oxide cells both constants were a median 2% above those of a method in VASP, whose static constant erred by about 25% against measured oxides. That one was 1.6 to 1.8 times too high for five of nine films with much La or Zr, and only 0.4 to 0.6 of the four highest measured constants, those of Nb₂O₅, SrTa₂O₆, LaLuO₃ and a bismuth borate.", "electronic_dielectric_constant": 4.26, "static_dielectric_constant": 20.0, "mean_born_charges_e": {"Hf": 5.41, "Nb": 6.07, "O": -2.48, "Ta": 6.16}}, "run_times": ["r²SCAN+rVV10 relaxation, perturbation theory with a field and Allen–Feldman sums in our DFT code (103 atoms): 693 s on 16 vCPUs (AMD EPYC)."]}